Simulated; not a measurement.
{"material": "amorphous Zr₀.₉Si₀.₁O₁.₂₂N₀.₅₂ on 4H-SiC", "family": "amorphous insulators on GaN and silicon carbide", "design": {"channel": "4H-SiC", "host": "Zr", "guest": "Si", "share": 0.1, "nitrogen": 0.3}, "what": "one cell of amorphous Zr₀.₉Si₀.₁O₁.₂₂N₀.₅₂", "formula": "Zr34N20O46Si4", "method": "Quenched from the melt with the learned potential PET-MAD, which also gave the vibrations, and relaxed with its cell in r²SCAN (our DFT code). The gap with vibrations is from one snapshot, so its difference from the gap at rest is noisy. A gap is at Γ. It passes over one filled level for every 20 anions, and up to as many empty ones that are spread over fewer than ten atoms. The optical permittivity is from r²SCAN in VASP.", "check_against_measurements": {"summary": "Barriers for holes were compared with 18 photoemission values from three groups, mostly of simple oxides on GaN. A change of insulator within one group's values was 0.63 eV off, against 1.03 eV for predicting no change, but among the metal oxides alone it was hardly better than predicting no change. Barriers for electrons failed the same check (1.6 eV off, no better than no change), and oxynitrides, the interface's own dipole and the other properties are unchecked.", "properties": {"barrier for holes": {"bar": "missed, with an error in a change of 0.63 eV, where 0.5 was allowed and predicting no change gives 1.03", "least_change_taken_as_resolved": "0.65 eV"}}, "failed": {"barrier for electrons": "an error in a change of 1.63 eV, against a bar of 0.50 and 1.60 for predicting no change"}}, "known_limit": "Against 12 measured cases on GaN and SiC, ten of this method's conduction edges were within about 0.8 eV, as often high as low. MgO's was about 3 eV too low, and that of an oxide of Al and Ti 1.5 eV too high. So a change in the barrier for electrons between insulators was no better than predicting none.", "caveats": ["By our own rule, a cell is partly crystallised if its cations' strongest Bragg peak is over half a perfect crystal's. Glassy ones have 0.15 to 0.4 of it, and some lie between.", "The hybrid's gaps of these glasses can miss those of real films by about 2 eV either way. Silica's is 9.9 eV against a measured 8.9 (Afanas'ev and Stesmans, 2000), and MgO's barriers on GaN are 2.3 eV for holes and 0.1 for electrons, against a measured 1.2 and 2.8 (Supardan and colleagues, 2019)."], "quench_ps": 13.8, "partly_crystallised": false, "density_g_cm3": 5.294, "optical_permittivity_zz": 5.562, "gap_ev": {"r2scan": 2.902, "hse06": 3.701, "dielectric_dependent_pbe0": 3.898, "dielectric_dependent_pbe0_with_vibrations": 3.646}, "cations": {"Si": {"anions_around": 4.0, "median_bond_angstrom": 1.667}, "Zr": {"anions_around": 6.706, "median_bond_angstrom": 2.184}}, "largest_force_left_ev_angstrom": 0.049, "structure_from_learned_potential": {"lattice_angstrom": [[11.014, 0.0, 0.0], [0.0, 11.014, 0.0], [0.0, 0.0, 11.014]], "sites_fractional": [["Si", 0.5573, 0.1235, 0.3289], ["Zr", 0.1401, 0.9517, 0.3647], ["O", 0.2788, 0.0545, 0.4845], ["O", 0.43, 0.8122, 0.1429], ["O", 0.782, 0.2368, 0.8015], ["O", 0.0428, 0.5973, 0.4655], ["N", 0.9155, 0.7801, 0.2085], ["Zr", 0.3816, 0.8906, 0.5582], ["O", 0.0061, 0.8466, 0.4389], ["Zr", 0.0578, 0.131, 0.1087], ["Si", 0.2047, 0.1841, 0.4903], ["O", 0.7759, 0.0018, 0.9672], ["Zr", 0.9476, 0.6789, 0.8301], ["Zr", 0.6341, 0.0733, 0.0521], ["Si", 0.4306, 0.8207, 0.9928], ["Zr", 0.8186, 0.3465, 0.9566], ["O", 0.178, 0.2289, 0.0006], ["O", 0.9195, 0.2036, 0.0095], ["O", 0.9825, 0.298, 0.2629], ["N", 0.7622, 0.3485, 0.335], ["O", 0.584, 0.1294, 0.8601], ["Zr", 0.2716, 0.6102, 0.8002], ["Zr", 0.7196, 0.8598, 0.8425], ["N", 0.5532, 0.8933, 0.9361], ["Zr", 0.62, 0.4057, 0.1638], ["O", 0.781, 0.8099, 0.4561], ["N", 0.5049, 0.7538, 0.4903], ["Zr", 0.5694, 0.7066, 0.2381], ["Zr", 0.8955, 0.9179, 0.5989], ["O", 0.0143, 0.3612, 0.509], ["O", 0.0809, 0.6036, 0.7207], ["N", 0.668, 0.2618, 0.043], ["O", 0.5956, 0.7242, 0.7479], ["O", 0.6787, 0.0773, 0.2445], ["Zr", 0.0528, 0.4182, 0.6963], ["O", 0.0704, 0.1259, 0.4566], ["Zr", 0.1056, 0.4401, 0.3593], ["Zr", 0.9053, 0.6865, 0.3664], ["O", 0.4457, 0.0916, 0.0541], ["O", 0.2042, 0.0893, 0.2302], ["N", 0.427, 0.4899, 0.8251], ["N", 0.5221, 0.2713, 0.2889], ["Zr", 0.1474, 0.7132, 0.5606], ["Zr", 0.803, 0.6488, 0.1042], ["O", 0.8194, 0.7574, 0.6858], ["N", 0.1951, 0.4218, 0.8203], ["O", 0.2822, 0.805, 0.6979], ["Zr", 0.5703, 0.6052, 0.8981], ["O", 0.2327, 0.2902, 0.3887], ["O", 0.6828, 0.8462, 0.1948], ["N", 0.6083, 0.6093, 0.0889], ["O", 0.9694, 0.6477, 0.013], ["O", 0.9626, 0.021, 0.2303], ["Zr", 0.2807, 0.3821, 0.9956], ["O", 0.3167, 0.9164, 0.9675], ["Zr", 0.1343, 0.9066, 0.8078], ["Zr", 0.6061, 0.3317, 0.4627], ["O", 0.4911, 0.5355, 0.2901], ["N", 0.4379, 0.4129, 0.4905], ["N", 0.4481, 0.3869, 0.0747], ["Zr", 0.8102, 0.9395, 0.2952], ["N", 0.5914, 0.139, 0.4776], ["N", 0.8127, 0.4528, 0.1111], ["Zr", 0.1828, 0.1998, 0.8137], ["O", 0.4543, 0.0204, 0.2974], ["O", 0.2569, 0.5396, 0.3535], ["O", 0.1748, 0.8641, 0.192], ["O", 0.0103, 0.2604, 0.7816], ["O", 0.8955, 0.4797, 0.7838], ["Zr", 0.4224, 0.0417, 0.854], ["Zr", 0.6356, 0.1286, 0.6616], ["Zr", 0.8969, 0.0905, 0.8458], ["Zr", 0.8965, 0.2244, 0.4365], ["O", 0.3958, 0.6924, 0.9324], ["N", 0.2511, 0.8179, 0.4459], ["O", 0.7598, 0.6907, 0.9206], ["O", 0.0135, 0.0311, 0.715], ["N", 0.3644, 0.2403, 0.8464], ["N", 0.0719, 0.0037, 0.9744], ["O", 0.8454, 0.0446, 0.4558], ["O", 0.2555, 0.0377, 0.7635], ["N", 0.671, 0.4497, 0.874], ["Zr", 0.0444, 0.8259, 0.0674], ["Zr", 0.3683, 0.3875, 0.2758], ["Si", 0.8715, 0.4019, 0.2437], ["Zr", 0.5343, 0.3134, 0.9009], ["N", 0.288, 0.5688, 0.6167], ["O", 0.7383, 0.6299, 0.2972], ["O", 0.9572, 0.5218, 0.2754], ["O", 0.1381, 0.7458, 0.9037], ["N", 0.769, 0.9977, 0.7145], ["O", 0.22, 0.257, 0.6219], ["Zr", 0.3766, 0.3821, 0.6743], ["Zr", 0.732, 0.4032, 0.7014], ["N", 0.5635, 0.3121, 0.6802], ["O", 0.4881, 0.0045, 0.6787], ["Zr", 0.3938, 0.5907, 0.4651], ["O", 0.2125, 0.4065, 0.1704], ["Zr", 0.3386, 0.9886, 0.1609], ["Zr", 0.6643, 0.7051, 0.5791], ["O", 0.7798, 0.271, 0.5702], ["O", 0.0414, 0.8158, 0.6711], ["O", 0.6902, 0.5263, 0.5653], ["O", 0.926, 0.8549, 0.88]]}, "structure_after_r2scan": {"lattice_angstrom": [[11.318, -0.018, -0.107], [-0.018, 10.84, 0.096], [-0.107, 0.096, 10.816]], "sites_fractional": [["Si", 0.5576, 0.1222, 0.3296], ["Zr", 0.1465, 0.9593, 0.3676], ["O", 0.2875, 0.0777, 0.4782], ["O", 0.4322, 0.8094, 0.1492], ["O", 0.7823, 0.2317, 0.8053], ["O", 0.0633, 0.6062, 0.4572], ["N", 0.9126, 0.7826, 0.2092], ["Zr", 0.4275, 0.9426, 0.4953], ["O", 0.0228, 0.8479, 0.4449], ["Zr", 0.0607, 0.1388, 0.1122], ["Si", 0.2014, 0.1959, 0.4904], ["O", 0.77, 0.0004, 0.9656], ["Zr", 0.9473, 0.6769, 0.8243], ["Zr", 0.6257, 0.0419, 0.0554], ["Si", 0.4313, 0.8118, 0.9965], ["Zr", 0.795, 0.3237, 0.9745], ["O", 0.1819, 0.2345, 0.0079], ["O", 0.9207, 0.1991, 0.013], ["O", 0.9778, 0.2992, 0.2626], ["N", 0.7627, 0.347, 0.342], ["O", 0.5782, 0.1192, 0.8588], ["Zr", 0.2712, 0.6091, 0.8017], ["Zr", 0.7187, 0.855, 0.8391], ["N", 0.5519, 0.8809, 0.9357], ["Zr", 0.6153, 0.4063, 0.1701], ["O", 0.7939, 0.8168, 0.4499], ["N", 0.5248, 0.7614, 0.4543], ["Zr", 0.578, 0.7119, 0.2454], ["Zr", 0.8969, 0.9185, 0.5981], ["O", 0.0142, 0.3691, 0.5072], ["O", 0.0882, 0.6014, 0.7254], ["N", 0.6545, 0.248, 0.0538], ["O", 0.596, 0.7176, 0.7356], ["O", 0.6725, 0.076, 0.2487], ["Zr", 0.0517, 0.4181, 0.6958], ["O", 0.0747, 0.1299, 0.4558], ["Zr", 0.1106, 0.4535, 0.35], ["Zr", 0.9138, 0.6904, 0.369], ["O", 0.445, 0.0812, 0.0556], ["O", 0.2109, 0.0916, 0.2294], ["N", 0.4252, 0.4801, 0.8341], ["N", 0.5211, 0.2723, 0.2991], ["Zr", 0.1607, 0.7285, 0.5656], ["Zr", 0.8008, 0.6465, 0.1036], ["O", 0.8172, 0.7541, 0.6819], ["N", 0.1965, 0.4167, 0.8216], ["O", 0.2558, 0.7897, 0.7228], ["Zr", 0.5696, 0.6024, 0.8972], ["O", 0.2281, 0.305, 0.3882], ["O", 0.6826, 0.8583, 0.1794], ["N", 0.6102, 0.6072, 0.0897], ["O", 0.96, 0.6471, 0.0134], ["O", 0.9691, 0.0173, 0.2247], ["Zr", 0.2818, 0.3879, 0.9991], ["O", 0.3193, 0.9083, 0.9669], ["Zr", 0.1329, 0.9026, 0.8066], ["Zr", 0.6002, 0.3343, 0.4713], ["O", 0.4968, 0.5372, 0.291], ["N", 0.4375, 0.4193, 0.4904], ["N", 0.4446, 0.3802, 0.0832], ["Zr", 0.8148, 0.9451, 0.2896], ["N", 0.5777, 0.1159, 0.4837], ["N", 0.8029, 0.4506, 0.1139], ["Zr", 0.1797, 0.1975, 0.8208], ["O", 0.4538, 0.0124, 0.305], ["O", 0.2651, 0.5502, 0.3481], ["O", 0.1726, 0.8645, 0.1919], ["O", 0.0108, 0.2568, 0.7807], ["O", 0.8941, 0.4886, 0.7631], ["Zr", 0.4163, 0.0338, 0.844], ["Zr", 0.6357, 0.1243, 0.6685], ["Zr", 0.902, 0.0825, 0.8502], ["Zr", 0.8955, 0.2332, 0.4446], ["O", 0.395, 0.6814, 0.9396], ["N", 0.2717, 0.8377, 0.4533], ["O", 0.7569, 0.6856, 0.9156], ["O", 0.0095, 0.0295, 0.7097], ["N", 0.3631, 0.2298, 0.8447], ["N", 0.0741, 0.0143, 0.9686], ["O", 0.8524, 0.049, 0.4485], ["O", 0.2499, 0.0369, 0.761], ["N", 0.6657, 0.4413, 0.8762], ["Zr", 0.0375, 0.8302, 0.0664], ["Zr", 0.3697, 0.3934, 0.2796], ["Si", 0.8675, 0.4019, 0.247], ["Zr", 0.5239, 0.3042, 0.9067], ["N", 0.2987, 0.5758, 0.6171], ["O", 0.7413, 0.6369, 0.302], ["O", 0.9511, 0.5249, 0.276], ["O", 0.1275, 0.7487, 0.9209], ["N", 0.7701, 0.9946, 0.7106], ["O", 0.2151, 0.2656, 0.6243], ["Zr", 0.3761, 0.3813, 0.6738], ["Zr", 0.7332, 0.4004, 0.7087], ["N", 0.5612, 0.3086, 0.6787], ["O", 0.4841, 0.9908, 0.6719], ["Zr", 0.3965, 0.6037, 0.4623], ["O", 0.2124, 0.4195, 0.1705], ["Zr", 0.3313, 0.981, 0.1559], ["Zr", 0.6688, 0.7029, 0.5685], ["O", 0.7691, 0.262, 0.573], ["O", 0.0323, 0.8069, 0.6758], ["O", 0.6841, 0.5203, 0.5611], ["O", 0.9195, 0.8589, 0.8824]]}, "run_times": ["r²SCAN and HSE06 on the channel's crystal in our DFT code (8 atoms): 8 s on 16 vCPUs (Intel Xeon).", "melt, quench and vibrations of the glass with PET-MAD, 6 runs (104 atoms): 946 to 2,155 s each on 4 vCPUs (AMD EPYC, Intel Xeon).", "r²SCAN relaxation of the glass in our DFT code, 6 runs (104 atoms): 159 to 1,494 s each on 16 vCPUs (AMD EPYC, Intel Xeon).", "levels of the glass in our DFT code, once with HSE06 and twice with dielectric-dependent PBE0, 6 runs (104 atoms): 212 to 431 s each on 16 vCPUs (AMD EPYC).", "melt and quench of the insulator on the channel with PET-MAD, 10 runs (277 atoms): 911 to 1,389 s each on 16 vCPUs (AMD EPYC, Intel Xeon).", "r²SCAN relaxation of the stack in our DFT code, 10 runs (373 atoms): 162 to 456 s each on 16 vCPUs (AMD EPYC, Intel Xeon)."]}